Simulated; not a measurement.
{"formula": "Ti5In2Bi", "space_group": "I4/mmm", "property": "plasma frequency and Fermi velocity", "method": {"name": "r²SCAN", "program": "The DFT code and BoltzTraP2 26.3.1", "known_error": "In our tests on 28 metals, its plasma frequencies missed the measured ones by 13% in the median and were mostly too high, most of all in the magnets Fe and FeSn, at 1.7 and 2.6 times the measured."}, "notes": ["BoltzTraP2 interpolated the bands from 840 irreducible k-points. The sums over the Fermi surface are at 300 K, without spin–orbit coupling, averaged over magnetic domains. The plasma frequency is Drude's, unscreened. All electrons are taken to have one mean free path λ, which isn't calculated. Correlations that make electrons heavier are left out.", "These are the figures of the magnetic order that is given, and can change much with that order."], "caution": "The crystal's structure or ground state is in some doubt; see the notes after the results.", "values": {"plasma_frequency_eV": 1.97, "rms_fermi_velocity_1e5_m_per_s": 2.06, "resistivity_times_mean_free_path_1e-16_ohm_m2": 28.1, "lowest_plasma_frequency_eV": 1.57, "highest_plasma_frequency_eV": 2.14, "resistivity_times_mean_free_path_along_best_axis_1e-16_ohm_m2": 24.0, "resistivity_times_mean_free_path_along_worst_axis_1e-16_ohm_m2": 42.6}, "structure": {"cell": {"a": 4.195, "c": 17.24}, "sites": [["Ti", "2a", 0, 0, 0], ["Ti", "8g", 0, 0.5, 0.1236], ["In", "4e", 0, 0, 0.2485], ["Bi", "2b", 0, 0, 0.5]], "relaxed_in": "r²SCAN", "starting_structure": "a calculated one from the Alexandria database"}, "ground_state": {"method": "r²SCAN", "program": "dft", "energy_above_hull_meV_per_atom": 36, "magnetic_order": "antiferromagnetic"}, "notes_on_the_results": {"notes": ["The plasma frequency is 2.14 eV in the ab plane and 1.57 along c, with a root mean square of 1.97. On their own k-mesh, these sums have 0.66 states per eV and atom at the Fermi level.", "The resistivity times λ is 24.0 × 10⁻¹⁶ Ω m² in the ab plane and 42.6 along c, with a harmonic mean of 28.1.", "The remaining notes are on the crystal's structure and ground state.", "Only some starts reach its moments, and DFT often gives such a metal moments that the real one lacks, so this one's may not be real."]}, "run_times": {"this_property": ["r²SCAN single point with band energies, 8 runs (16 atoms, 288 k-points, spin-polarised): from 42 s (bands at 51 k-points) to 2.1 min (bands at 320 k-points) on 16 vCPUs (AMD EPYC), summing to 10 min.", "BoltzTraP2, band interpolation and Boltzmann transport, 4 runs (16 atoms, 22 bands): from 4 s (51 irreducible k-points) to 10 s (840 irreducible k-points) on 4 vCPUs (AMD EPYC), summing to 25 s.", "Together these used 2.8 vCPU-hours."]}}